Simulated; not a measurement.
{"formula": "BaAl2Te4", "space_group": "P4/nbm", "property": "point defect", "of": {"defect": "F on Te's site"}, "method": {"name": "r²SCAN+rVV10 supercell at one k-point, searched from several starting structures in PBEsol, corrected for its size, and set against HSE06's band edges", "program": "VASP 6.6.1, with our DFT code for the band edges and the permittivity, and pydefect 0.10.1 for the correction", "known_error": "Twenty donors' levels were 0.15 eV from measured ones on average, but the seven deeper than 0.1 eV were 0.4 off and the worst 1.4; formation energies were 0.5 eV off for Schottky and Frenkel pairs, nearly all in halides, and a like calculation of neutral oxygen vacancies was 0.8 eV off."}, "notes": ["Charges from +1 to −1 were calculated, in a supercell of 56 atoms whose images lie 13.4 Å apart. There, at one mean-value k-point, away from Γ, VASP relaxed eleven defect structures with PBEsol, and then, with r²SCAN+rVV10, the best at each charge that the defect held. A relaxation stops, often at its first step in the second functional, once it is predicted to gain under 4 meV more in the first or 8 meV in the second, and that gain is counted. One that runs out of steps may have up to 50 meV left. The size correction (after Kumagai and Oba) uses a static permittivity of 8.7 to 10.6 by axis.", "F₂ is taken as no richer than at 1000 K and 1 bar, and all else is at 0 K.", "Only the nearest neighbours are listed, so longer bonds may be left out.", "The remaining notes are on the crystal's structure and ground state.", "The gap in r²SCAN+rVV10 is typically 20 to 30% too narrow, by our tests.", "With spin–orbit coupling a gap in r²SCAN+rVV10 is usually too narrow, so it needn't be nearer the real one than the gap without."], "structure": {"origin_choice": 2, "cell": {"a": 8.551, "c": 6.709}, "sites": [["Ba", "2a", 0.25, 0.25, 0], ["Al", "2c", 0.75, 0.25, 0], ["Al", "2d", 0.75, 0.25, 0.5], ["Te", "8m", 0.0821, 0.9179, 0.2513]], "relaxed_in": "r²SCAN+rVV10", "starting_structure": "a measured one from the Crystallography Open Database"}, "values": {"host_band_gap_eV": 2.25, "stable_charges": [1, 0, -1], "transition_levels": [{"charges": "+1/0", "above_valence_band_eV": 1.8, "below_conduction_band_eV": 0.45}, {"charges": "0/-1", "above_valence_band_eV": 2.12, "below_conduction_band_eV": 0.14}], "formation_energy_with_fermi_level_at_valence_band_top_eV": {"+1": 0.28, "0": 2.08, "-1": 4.2}, "formation_energy_with_fermi_level_in_mid_gap_eV": 1.41, "growth_for_these_energies": {"favours_the_defect": "most", "chemical_potentials_from_elements_at_0_K_eV": {"F": -5.21, "Te": -1.07}, "in_equilibrium_with": ["elemental Al", "solid BaTe from the Materials Project", "solid AlF₃ from the Materials Project"]}, "unpaired_electrons": {"+1": 0, "0": 1, "-1": 0}, "capture_of_a_carrier": {"charge_before": 0, "captures": "hole", "zero_phonon_line_eV": 1.8, "relaxation_energy_eV": 0.97, "mean_phonon_energy_meV": 19, "huang_rhys_factor": 51.4, "classical_barrier_to_nonradiative_capture_eV": 0.18, "emission_peak_if_radiative_eV": 0.84, "emission_width_at_300_K_eV": 0.54}}, "ground_state": {"method": "r²SCAN+rVV10", "program": "our DFT code", "energy_above_hull_meV_per_atom": 0, "magnetic_order": "none"}, "notes_on_the_results": {"notes": ["Aligned by the mean electrostatic potential, HSE06's valence-band top lies 0.23 eV below r²SCAN+rVV10's, and its conduction-band bottom 0.10 eV above r²SCAN+rVV10's, whose gap is 1.93 eV with the supercell's settings. These values leave out spin–orbit coupling, which narrows the ground state's gap by 0.24 eV. Unless it is said below, a deep level stays put while those edges move, so its depth changes by that edge's shift.", "At a charge of +1, it has 2 Al at 1.88 Å, where Te had 2 Al at 2.63 Å and 2 Ba at 3.60 Å (of which 2 Ba are now 4.24 Å away), and lies 1.2 Å off the site. At a charge of 0, with one unpaired electron and 47% of the atoms' spin on one Al, it has 1 Al at 1.74 Å and 1 Ba at 2.78 Å, where Te had 2 Al at 2.63 Å and 2 Ba at 3.60 Å (of which 1 Ba is now 3.86 Å away and 1 Al is now 3.20 Å away), and lies 1.3 Å off the site. At a charge of −1, it has 1 Al at 1.77 Å and 2 Ba at 2.70 to 3.52 Å, where Te had 2 Al at 2.63 Å and 2 Ba at 3.60 Å (of which 1 Al is now 3.53 Å away), and lies 1.2 Å off the site, and one Al atom has moved 0.7 Å towards the defect's site.", "At a charge of 0 the defect can capture a hole from the valence-band top, which frees 1.80 eV. The atoms then move, by 12.1 amu^½ Å in mass-weighted distance, and give 0.97 eV to phonons, so the emission peaks at 0.84 eV. Of that relaxation, 0.07 eV is the correction for the cell's size, mostly for the ions' polarisation beyond it. The motion and its forces are only those within the cell. By the forces that set off that motion, the phonons' mean energy is 19 meV, and so the Huang–Rhys factor is 51. That makes the band 0.32 eV wide at half its height in the cold, and 0.54 eV at 300 K. The two states' parabolas cross 0.18 eV up, which is the classical barrier to capture without light. Any error in HSE06's gap passes into these energies. Stiff modes rule the phonons' mean energy, so the Huang–Rhys factor is a lower bound. In our tests in GaN, this method's emission peaks were 0.15 to 0.9 eV too low."]}, "run_times": {"this_property": ["Our DFT code, r²SCAN single point, 2 runs (14 atoms): 11 s (24 k-points) and 13 s (72 k-points) on 4 vCPUs (AMD EPYC).", "Our DFT code, r²SCAN single point with band energies (14 atoms, 24 k-points, bands at 34 k-points): 9 s on 16 vCPUs (AMD EPYC).", "Our DFT code, r²SCAN single point with band energies, 2 runs (14 atoms): 11 s (54 k-points, bands at 4 k-points) and 12 s (24 k-points, bands at 11 k-points) on 4 vCPUs (AMD EPYC).", "Our DFT code, HSE06 single point with band energies (14 atoms, 36 k-points, bands at 1 k-point): 1.8 min on 16 vCPUs (Intel Xeon).", "Our DFT code, r²SCAN DFPT Γ-point phonons, permittivity and Born charges with their ground state (14 atoms, 36 k-points, further k-points of its own for the field's response): 14 min on 4 vCPUs (AMD EPYC 7R32).", "pydefect, finite-size charge corrections, 15 runs: 2 to 3 s each on 4 vCPUs, summing to 33 s.", "Its runs, timed or not, include those on the perfect crystal, and any on an element, but not those behind its hull of competing phases."]}}